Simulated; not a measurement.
{"material": "amorphous SiO₂/largely crystalline HfO₂ with an oxide layer of 75% Sn and 25% Sr", "family": "dipole layers between amorphous silica and largely crystalline hafnia", "design": {"dopant": "Sr", "codopant": "Sn", "share": 75}, "added_cations_1e14_per_cm2": {"Sn": 5.44, "Sr": 1.81}, "method": "Learned potentials made this structure. NEP89 quenched the two films, and PET-MAD relaxed them, and then, with every mass set to 25 u, melted the middle of the stack at 5000 K, held it at 3200 K for 4.5 ps, cooled it to 1400 K in 9 ps and then to 100 K, and relaxed it. r²SCAN at 500 eV (PAW, Γ point, dipole correction) then relaxed it for up to 12 steps, towards 0.12 eV/Å. Atoms tagged 0 stayed where the potentials put them, and those tagged 2 moved as one body. The undoped stacks' and crystalline oxides' values were calculated beforehand in the DFT code, with the same PAW files. A threshold shift is the vacuum step of a blank, which is the same stack with a layer of HfO₂, less this stack's.", "check_against_measurements": "This method missed its check: for six elements, differences between mean shifts were 0.32 V off, where 0.25 was allowed and predicting no change gives 0.44. That supports a large change's direction, and not its size. The other quantities are unchecked. No measured shift was compared for Sn. Measured with Sr alone, in other stacks: the most negative of five caps of unknown dose (Kirsch et al., Applied Physics Letters, 2008), whose shifts were 0.25 to 0.6 V in size (Sivasubramani et al., VLSI Symposium 2007).", "limits": "There is no silicon channel, gate metal or fixed charge, and the layer was put at the interface by hand. The potentials have no explicit long-range electrostatics. PET-MAD's energies favour large dipoles more than r²SCAN's do, so it probably exaggerates differences between layers. The slab's free faces can set its gap. The melt's height is fixed by an assumed volume for each oxide, which the added thickness mostly repeats.", "note": "This is one small glass. Its step scatters from glass to glass by 0.6 to 1.2 V, depending on the layer, so only the mean of many is a prediction. A state's shares are as the DFT code divides it among the atoms, and another division would give other shares.", "zero_of_the_shifts": "The blank only adds HfO₂ to HfO₂, which should shift nothing, yet its vacuum step lies 0.26 ± 0.05 V from that of the stack with no layer, for an unknown cause. So the zero of these shifts is unsure by about that much, and those from the blank were mostly more negative than the measured ones.", "threshold_shift_of_all_cells_V": {"mean": -0.288, "standard_error": 0.073, "cells": 123, "mean_from_the_stack_with_no_layer": -0.022}, "r2SCAN": {"vacuum_step_hafnia_less_silica_eV": 0.416, "slab_gap_eV": 2.136, "highest_filled_state_shares": {"O": 0.96, "Si": 0.0, "Hf": 0.04, "Sr": 0.0, "Sn": 0.0}, "lowest_empty_state_shares": {"O": 0.59, "Si": 0.04, "Hf": 0.04, "Sr": 0.01, "Sn": 0.33}, "threshold_shift_V": -2.238, "largest_force_left_eV_per_angstrom": 0.096, "dopants": {"Sn": {"effective_coordination_number": 4.9, "oxygen_bond_angstrom": 2.035, "share_of_its_oxygens_on_Si": 0.28, "share_of_its_oxygens_on_Hf": 0.68}, "Sr": {"effective_coordination_number": 5.44, "oxygen_bond_angstrom": 2.546, "share_of_its_oxygens_on_Si": 0.2, "share_of_its_oxygens_on_Hf": 0.8}}, "Si_O_Si_bridges": 43, "oxygens_on_one_Si": 10, "O_O_bonds": 0}, "structure_from_the_learned_potentials": {"cell_angstrom": [10.5, 10.5, 29.0], "elements": "O O Si O O O O O O Si Si Si Si O O Si O Si O O O Si Si O O Si O O Si O O O O Si O Si Si O O Si O O O O O O O O Si O O O Si O O O O Si Si Si Si O Si Si O O O O O Si O O Hf O O Hf O Hf Hf O O O Hf Hf O O Hf O Hf O Hf O O O Hf O Hf O O O O O Hf O O O O O O O O O O O O O O O O Hf O O Hf Hf O O O Hf O O Hf Hf O O O Hf O O Hf Hf O Hf Hf Hf O O O O O Sr Sn O Sn Sn O Sr O O O O O O O Sn Sn Sn", "tags": "1100100101001000111011101110101010011110011010010110010101100001001110102121212121212111222222121111122122221112111121111112112222112222122121221111111111111111111111", "positions_angstrom": [[1.64, 2.504, 10.172], [4.337, 8.421, 9.78], [0.344, 5.976, 6.078], [9.718, 9.804, 5.267], [4.619, 2.592, 10.45], [4.152, 6.838, 7.765], [7.251, 0.693, 5.151], [7.034, 2.559, 9.333], [0.529, 8.757, 7.385], [6.854, 10.304, 11.29], [0.458, 9.596, 8.757], [3.5, 6.407, 6.338], [1.352, 6.856, 12.211], [6.832, 5.11, 6.628], [0.654, 3.058, 7.81], [5.507, 4.121, 6.497], [6.818, 10.206, 9.666], [0.039, 9.713, 11.619], [8.084, 5.508, 9.065], [6.113, 8.684, 7.771], [1.171, 0.4, 11.495], [5.644, 3.384, 9.492], [7.473, 5.232, 10.53], [4.323, 5.068, 5.881], [9.828, 10.289, 12.928], [4.473, 9.226, 12.871], [3.026, 2.011, 12.433], [5.189, 3.599, 8.005], [0.517, 2.097, 9.084], [5.562, 2.706, 5.625], [3.873, 5.39, 15.143], [8.28, 10.356, 7.354], [7.638, 1.252, 11.501], [6.818, 10.139, 8.038], [4.544, 0.043, 5.235], [0.105, 4.28, 13.271], [4.24, 3.007, 11.97], [5.408, 10.331, 12.083], [9.928, 9.528, 10.07], [5.759, 1.071, 5.788], [3.595, 9.379, 7.385], [2.417, 6.892, 10.966], [5.1, 7.641, 12.705], [9.48, 6.137, 7.008], [5.453, 2.798, 13.03], [8.721, 3.647, 7.358], [3.735, 7.748, 5.376], [1.822, 9.065, 9.536], [0.486, 8.895, 5.751], [9.596, 2.168, 9.868], [0.55, 8.236, 12.08], [1.92, 6.02, 6.556], [4.563, 8.34, 8.189], [7.708, 6.481, 11.442], [1.916, 9.595, 5.306], [8.089, 3.837, 11.288], [0.292, 7.362, 5.182], [2.896, 8.406, 10.524], [8.147, 2.387, 10.478], [8.717, 0.44, 5.883], [3.476, 9.358, 5.757], [0.119, 4.393, 5.599], [10.071, 3.192, 6.594], [1.556, 1.943, 11.707], [9.642, 1.796, 5.881], [0.574, 0.648, 8.381], [3.142, 9.169, 11.939], [9.073, 4.224, 13.771], [5.926, 4.795, 10.273], [8.234, 5.179, 7.495], [7.61, 9.152, 12.109], [5.866, 0.78, 7.384], [6.636, 5.995, 22.322], [1.676, 5.28, 17.086], [4.888, 7.109, 22.031], [5.375, 8.729, 16.271], [6.635, 4.622, 23.794], [4.989, 4.625, 19.7], [1.389, 3.332, 23.422], [6.584, 0.085, 20.117], [3.138, 4.623, 23.793], [8.12, 8.493, 18.186], [8.388, 8.582, 23.418], [4.732, 9.912, 19.609], [1.39, 9.837, 21.836], [1.448, 2.818, 18.43], [1.115, 3.475, 16.384], [4.452, 2.77, 19.468], [3.136, 5.995, 22.32], [3.137, 9.872, 23.794], [10.138, 0.749, 22.318], [10.137, 4.625, 23.795], [3.138, 2.182, 23.849], [6.638, 7.432, 23.847], [1.439, 9.476, 19.773], [1.389, 4.586, 21.838], [7.134, 6.577, 18.341], [9.027, 5.99, 18.094], [4.372, 3.012, 16.829], [6.813, 3.238, 15.638], [7.745, 1.387, 14.194], [8.386, 4.587, 21.84], [8.388, 3.331, 23.422], [5.295, 8.242, 18.426], [10.138, 2.184, 23.846], [3.137, 7.431, 23.845], [4.888, 1.86, 22.032], [10.138, 7.435, 23.846], [6.413, 0.098, 16.318], [10.058, 8.58, 19.752], [1.102, 10.482, 17.992], [8.386, 9.836, 21.834], [8.503, 0.94, 18.288], [10.2, 0.599, 20.193], [9.822, 2.596, 16.73], [8.915, 7.784, 14.039], [8.387, 7.111, 22.031], [3.385, 5.83, 20.181], [3.271, 8.563, 20.025], [7.91, 1.395, 16.292], [4.295, 5.463, 17.939], [6.462, 6.086, 20.174], [3.316, 1.879, 18.164], [6.637, 0.746, 22.322], [3.446, 7.827, 16.472], [1.489, 7.718, 18.559], [10.137, 9.875, 23.788], [1.389, 8.582, 23.418], [4.887, 9.833, 21.837], [1.389, 1.863, 22.031], [8.431, 9.901, 19.65], [3.381, 7.108, 18.597], [4.888, 4.584, 21.837], [6.638, 2.182, 23.848], [6.638, 9.873, 23.793], [4.888, 8.579, 23.421], [3.021, 0.573, 20.064], [8.387, 1.863, 22.031], [3.137, 0.746, 22.323], [8.386, 9.724, 14.157], [1.387, 7.112, 22.03], [5.466, 4.662, 16.462], [10.136, 5.997, 22.323], [4.888, 3.331, 23.42], [6.216, 6.77, 16.496], [0.518, 7.764, 16.023], [1.01, 4.515, 14.606], [0.421, 5.539, 12.264], [6.572, 4.569, 18.132], [1.248, 10.088, 15.546], [2.096, 6.509, 15.622], [3.665, 4.519, 12.065], [10.42, 1.547, 18.416], [7.32, 3.336, 13.675], [4.19, 0.098, 17.733], [4.607, 1.462, 15.01], [0.527, 2.865, 12.558], [6.32, 5.386, 13.679], [2.196, 1.868, 16.006], [6.557, 8.651, 14.591], [4.092, 9.608, 14.404], [9.267, 10.445, 15.791], [2.351, 6.85, 13.559], [7.244, 7.22, 13.204], [4.308, 5.874, 13.289], [10.112, 7.572, 17.868]]}, "structure_after_r2SCAN": {"cell_angstrom": [10.5, 10.5, 29.0], "elements": "O O Si O O O O O O Si Si Si Si O O Si O Si O O O Si Si O O Si O O Si O O O O Si O Si Si O O Si O O O O O O O O Si O O O Si O O O O Si Si Si Si O Si Si O O O O O Si O O Hf O O Hf O Hf Hf O O O Hf Hf O O Hf O Hf O Hf O O O Hf O Hf O O O O O Hf O O O O O O O O O O O O O O O O Hf O O Hf Hf O O O Hf O O Hf Hf O O O Hf O O Hf Hf O Hf Hf Hf O O O O O Sr Sn O Sn Sn O Sr O O O O O O O Sn Sn Sn", "tags": "1100100101001000111011101110101010011110011010010110010101100001001110102121212121212111222222121111122122221112111121111112112222112222122121221111111111111111111111", "positions_angstrom": [[1.648, 2.513, 10.149], [4.343, 8.451, 9.772], [0.344, 5.976, 6.078], [9.718, 9.804, 5.267], [4.598, 2.623, 10.443], [4.152, 6.838, 7.765], [7.251, 0.693, 5.151], [7.023, 2.581, 9.326], [0.529, 8.757, 7.385], [6.863, 10.317, 11.268], [0.458, 9.596, 8.757], [3.5, 6.407, 6.338], [1.344, 6.895, 12.172], [6.832, 5.11, 6.628], [0.654, 3.058, 7.81], [5.507, 4.121, 6.497], [6.815, 10.22, 9.649], [0.011, 9.739, 11.597], [8.089, 5.513, 9.061], [6.113, 8.684, 7.771], [1.149, 0.426, 11.48], [5.635, 3.403, 9.496], [7.467, 5.252, 10.527], [4.323, 5.068, 5.881], [9.772, 10.332, 12.872], [4.479, 9.291, 12.852], [3.008, 2.06, 12.42], [5.189, 3.599, 8.005], [0.515, 2.097, 9.08], [5.562, 2.706, 5.625], [3.898, 5.563, 15.097], [8.28, 10.356, 7.354], [7.656, 1.248, 11.467], [6.818, 10.139, 8.038], [4.544, 0.043, 5.235], [0.11, 4.326, 13.198], [4.221, 3.059, 11.959], [5.426, 10.379, 12.059], [9.913, 9.531, 10.044], [5.759, 1.071, 5.788], [3.595, 9.379, 7.385], [2.429, 6.945, 10.946], [5.076, 7.702, 12.651], [9.48, 6.137, 7.008], [5.456, 2.891, 12.997], [8.721, 3.647, 7.358], [3.735, 7.748, 5.376], [1.828, 9.091, 9.521], [0.486, 8.895, 5.751], [9.587, 2.19, 9.84], [0.526, 8.265, 12.042], [1.92, 6.02, 6.556], [4.563, 8.34, 8.189], [7.704, 6.492, 11.446], [1.916, 9.595, 5.306], [8.063, 3.846, 11.279], [0.292, 7.362, 5.182], [2.905, 8.459, 10.52], [8.142, 2.398, 10.462], [8.717, 0.44, 5.883], [3.476, 9.358, 5.757], [0.119, 4.393, 5.599], [10.071, 3.192, 6.594], [1.545, 1.967, 11.686], [9.642, 1.796, 5.881], [0.574, 0.648, 8.381], [3.147, 9.249, 11.915], [9.079, 4.336, 13.694], [5.919, 4.822, 10.258], [8.234, 5.179, 7.495], [7.617, 9.148, 12.052], [5.866, 0.78, 7.384], [6.732, 6.244, 22.221], [1.727, 5.426, 16.99], [4.983, 7.358, 21.93], [5.414, 8.883, 16.219], [6.731, 4.871, 23.693], [5.091, 4.829, 19.623], [1.485, 3.581, 23.321], [6.677, 0.283, 19.994], [3.234, 4.872, 23.692], [8.206, 8.691, 18.099], [8.484, 8.831, 23.316], [4.832, 10.1, 19.518], [1.486, 10.086, 21.734], [1.554, 2.997, 18.342], [1.243, 3.601, 16.27], [4.587, 2.968, 19.34], [3.232, 6.244, 22.218], [3.233, 10.121, 23.693], [10.233, 0.998, 22.217], [10.233, 4.874, 23.693], [3.233, 2.431, 23.747], [6.733, 7.68, 23.746], [1.524, 9.673, 19.696], [1.485, 4.835, 21.737], [7.208, 6.767, 18.244], [9.106, 6.179, 18.038], [4.376, 3.226, 16.715], [6.875, 3.366, 15.595], [7.768, 1.518, 14.114], [8.481, 4.836, 21.738], [8.484, 3.58, 23.32], [5.385, 8.419, 18.342], [10.233, 2.432, 23.745], [3.232, 7.68, 23.743], [4.983, 2.109, 21.93], [10.233, 7.683, 23.744], [6.559, 0.202, 16.202], [10.143, 8.784, 19.679], [1.178, 10.671, 17.916], [8.482, 10.085, 21.733], [8.592, 1.148, 18.206], [10.287, 0.814, 20.093], [9.936, 2.745, 16.607], [8.891, 7.873, 14.079], [8.483, 7.36, 21.929], [3.468, 6.024, 20.096], [3.356, 8.776, 19.933], [8.023, 1.556, 16.221], [4.386, 5.656, 17.862], [6.549, 6.309, 20.071], [3.41, 2.054, 18.106], [6.733, 0.995, 22.22], [3.487, 8.004, 16.415], [1.56, 7.9, 18.49], [10.232, 10.124, 23.686], [1.484, 8.831, 23.317], [4.983, 10.082, 21.736], [1.485, 2.112, 21.93], [8.517, 10.109, 19.571], [3.455, 7.288, 18.545], [4.984, 4.833, 21.735], [6.734, 2.43, 23.746], [6.734, 10.122, 23.692], [4.984, 8.828, 23.319], [3.127, 0.785, 19.938], [8.483, 2.111, 21.929], [3.233, 0.995, 22.221], [8.368, 9.823, 14.163], [1.483, 7.36, 21.928], [5.531, 4.837, 16.382], [10.232, 6.246, 22.221], [4.984, 3.58, 23.319], [6.281, 6.948, 16.389], [0.558, 7.922, 15.962], [1.053, 4.551, 14.49], [0.432, 5.568, 12.169], [6.653, 4.76, 18.036], [1.358, 10.227, 15.486], [2.15, 6.699, 15.589], [3.642, 4.572, 12.038], [10.513, 1.754, 18.333], [7.332, 3.45, 13.626], [4.311, 0.285, 17.611], [4.676, 1.564, 15.0], [0.486, 2.889, 12.498], [6.314, 5.458, 13.655], [2.28, 1.975, 15.888], [6.508, 8.784, 14.466], [4.077, 9.719, 14.364], [9.353, 10.597, 15.698], [2.333, 6.918, 13.515], [7.251, 7.308, 13.184], [4.303, 5.944, 13.23], [10.18, 7.765, 17.814]]}, "run_times": ["melt and quench of 2 cells with the learned potential PET-MAD, 64 runs (166 atoms): 2,169 to 5,450 s each on 4 vCPUs (AMD EPYC, Intel Xeon).", "r²SCAN relaxation, 127 runs (166 atoms): 110 to 1,096 s each on 16 vCPUs (AMD EPYC, Intel Xeon).", "HSE06 single point, 4 runs (166 atoms): 696 to 1,161 s each on 16 vCPUs (Intel Xeon)."]}